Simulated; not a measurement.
{"formula": "C6H5Cl3Se", "space_group": "P-1", "property": "electric field gradients and quadrupole couplings", "method": {"name": "r²SCAN+rVV10", "program": "dft", "known_error": "In our tests on 74 crystals, 83 quadrupole couplings of various elements lay typically 10% from the measured ones, and within 25% four times in five, though small ones can be far off."}, "notes": ["The gradients are for atoms at rest. Vzz is the tensor's principal value of largest size. A coupling is the size of eQVzz/h, for the isotope's tabulated quadrupole moment Q (Stone, IAEA, INDC(NDS)-0833, 2021). A site's number counts its element's sites in the structure's order.", "Our tests had no ²H. Where water or a CH₃, NH₃ or NH₄ group turns, a measured coupling is an average, and can be far smaller.", "The remaining notes are on the crystal's structure and ground state.", "The gap in r²SCAN+rVV10 is typically 20 to 30% too narrow, by our tests."], "caution": "Some of these results are doubtful; see the notes after them.", "structure": {"cell": {"a": 7.062, "b": 8.495, "c": 13.65, "alpha": 99.02, "beta": 92.88, "gamma": 90.56}, "sites": [["C", "2i", 0.1424, 0.2941, 0.2966], ["C", "2i", 0.1412, 0.2957, 0.3985], ["C", "2i", 0.1464, 0.1503, 0.2322], ["C", "2i", 0.1508, 0.0102, 0.2722], ["C", "2i", 0.1524, 0.0089, 0.3739], ["C", "2i", 0.1473, 0.1536, 0.437], ["C", "2i", 0.3488, 0.895, 0.7001], ["C", "2i", 0.3479, 0.5699, 0.6242], ["C", "2i", 0.3461, 0.6236, 0.7255], ["C", "2i", 0.3452, 0.7843, 0.7649], ["C", "2i", 0.3522, 0.6824, 0.5606], ["C", "2i", 0.3542, 0.8442, 0.5985], ["H", "2i", 0.1387, 0.4047, 0.2666], ["H", "2i", 0.1344, 0.4084, 0.4478], ["H", "2i", 0.1456, 0.1493, 0.1528], ["H", "2i", 0.1571, 0.8984, 0.4037], ["H", "2i", 0.1479, 0.1549, 0.5166], ["H", "2i", 0.3487, 0.021, 0.7296], ["H", "2i", 0.3469, 0.444, 0.5949], ["H", "2i", 0.3422, 0.824, 0.8441], ["H", "2i", 0.3542, 0.643, 0.4811], ["H", "2i", 0.3609, 0.9316, 0.5487], ["Se", "2i", 0.1545, 0.8081, 0.1814], ["Se", "2i", 0.349, 0.4696, 0.8178], ["Cl", "2i", 0.0988, 0.133, 0.9154], ["Cl", "2i", 0.0786, 0.3128, 0.7011], ["Cl", "2i", 0.1275, 0.5913, 0.913], ["Cl", "2i", 0.3743, 0.8921, 0.0857], ["Cl", "2i", 0.4201, 0.7166, 0.3002], ["Cl", "2i", 0.3967, 0.411, 0.0923]], "relaxed_in": "r²SCAN+rVV10", "starting_structure": "a measured one from the Crystallography Open Database"}, "values": {"sites": {"C1": {"Vzz_1e21_V_per_m2": 3.18, "asymmetry": 0.14}, "C2": {"Vzz_1e21_V_per_m2": 3.36, "asymmetry": 0.12}, "C3": {"Vzz_1e21_V_per_m2": 3.06, "asymmetry": 0.29}, "C4": {"Vzz_1e21_V_per_m2": -2.95, "asymmetry": 0.94}, "C5": {"Vzz_1e21_V_per_m2": 2.86, "asymmetry": 0.33}, "C6": {"Vzz_1e21_V_per_m2": 2.87, "asymmetry": 0.12}, "C7": {"Vzz_1e21_V_per_m2": 3.19, "asymmetry": 0.13}, "C8": {"Vzz_1e21_V_per_m2": 2.84, "asymmetry": 0.31}, "C9": {"Vzz_1e21_V_per_m2": -2.94, "asymmetry": 0.93}, "C10": {"Vzz_1e21_V_per_m2": 3.05, "asymmetry": 0.3}, "C11": {"Vzz_1e21_V_per_m2": 2.88, "asymmetry": 0.12}, "C12": {"Vzz_1e21_V_per_m2": 3.34, "asymmetry": 0.12}, "H1": {"Vzz_1e21_V_per_m2": 2.84, "asymmetry": 0.06, "isotope": "2H", "quadrupole_coupling_size_MHz": 0.197, "highest_NQR_line_MHz": 0.15}, "H2": {"Vzz_1e21_V_per_m2": 2.88, "asymmetry": 0.05, "isotope": "2H", "quadrupole_coupling_size_MHz": 0.199, "highest_NQR_line_MHz": 0.152}, "H3": {"Vzz_1e21_V_per_m2": 2.84, "asymmetry": 0.07, "isotope": "2H", "quadrupole_coupling_size_MHz": 0.196, "highest_NQR_line_MHz": 0.151}, "H4": {"Vzz_1e21_V_per_m2": 2.88, "asymmetry": 0.07, "isotope": "2H", "quadrupole_coupling_size_MHz": 0.199, "highest_NQR_line_MHz": 0.153}, "H5": {"Vzz_1e21_V_per_m2": 2.82, "asymmetry": 0.06, "isotope": "2H", "quadrupole_coupling_size_MHz": 0.195, "highest_NQR_line_MHz": 0.149}, "H6": {"Vzz_1e21_V_per_m2": 2.84, "asymmetry": 0.06, "isotope": "2H", "quadrupole_coupling_size_MHz": 0.196, "highest_NQR_line_MHz": 0.15}, "H7": {"Vzz_1e21_V_per_m2": 2.87, "asymmetry": 0.07, "isotope": "2H", "quadrupole_coupling_size_MHz": 0.198, "highest_NQR_line_MHz": 0.152}, "H8": {"Vzz_1e21_V_per_m2": 2.83, "asymmetry": 0.07, "isotope": "2H", "quadrupole_coupling_size_MHz": 0.196, "highest_NQR_line_MHz": 0.15}, "H9": {"Vzz_1e21_V_per_m2": 2.82, "asymmetry": 0.06, "isotope": "2H", "quadrupole_coupling_size_MHz": 0.195, "highest_NQR_line_MHz": 0.149}, "H10": {"Vzz_1e21_V_per_m2": 2.88, "asymmetry": 0.05, "isotope": "2H", "quadrupole_coupling_size_MHz": 0.199, "highest_NQR_line_MHz": 0.152}, "Se1": {"Vzz_1e21_V_per_m2": -43.5, "asymmetry": 0.11}, "Se2": {"Vzz_1e21_V_per_m2": -43.1, "asymmetry": 0.13}, "Cl1": {"Vzz_1e21_V_per_m2": 30.2, "asymmetry": 0.03, "Vzz_axis": "towards a neighbouring Se", "isotope": "35Cl", "quadrupole_coupling_size_MHz": 59.6, "highest_NQR_line_MHz": 29.8}, "Cl2": {"Vzz_1e21_V_per_m2": -12.9, "asymmetry": 0.67, "Vzz_axis": "towards a neighbouring H", "isotope": "35Cl", "quadrupole_coupling_size_MHz": 25.6, "highest_NQR_line_MHz": 13.7}, "Cl3": {"Vzz_1e21_V_per_m2": 32.6, "asymmetry": 0.05, "Vzz_axis": "towards a neighbouring Se", "isotope": "35Cl", "quadrupole_coupling_size_MHz": 64.4, "highest_NQR_line_MHz": 32.2}, "Cl4": {"Vzz_1e21_V_per_m2": 31.9, "asymmetry": 0.09, "Vzz_axis": "towards a neighbouring Se", "isotope": "35Cl", "quadrupole_coupling_size_MHz": 63.0, "highest_NQR_line_MHz": 31.5}, "Cl5": {"Vzz_1e21_V_per_m2": -12.6, "asymmetry": 0.74, "Vzz_axis": "towards a neighbouring H", "isotope": "35Cl", "quadrupole_coupling_size_MHz": 24.9, "highest_NQR_line_MHz": 13.5}, "Cl6": {"Vzz_1e21_V_per_m2": 31.2, "asymmetry": 0.1, "Vzz_axis": "towards a neighbouring Se", "isotope": "35Cl", "quadrupole_coupling_size_MHz": 61.6, "highest_NQR_line_MHz": 30.9}}}, "ground_state": {"method": "r²SCAN+rVV10", "program": "dft", "energy_above_hull_meV_per_atom": 180, "magnetic_order": "none"}, "notes_on_the_results": {"notes": ["By Löwdin's projections, Cl3's p orbital along the axis of Vzz holds 1.37 electrons, and the two across it 1.95 each on average; Cl4's p orbital along the axis of Vzz holds 1.39 electrons, and the two across it 1.95 each on average; Cl6's p orbital along the axis of Vzz holds 1.40 electrons, and the two across it 1.95 each on average. These counts move charge from anions to cations, so they compare only between sites with like neighbours, and to about 0.03 electron. In our tests such counts followed large changes of a gradient, but not always those of about 10%.", "Where the asymmetry is near 1, Vzz's sign and axis say little."]}, "run_times": {"this_property": ["r²SCAN+rVV10 single point with electric field gradients (60 atoms, 60 k-points): 32 s on 16 vCPUs (AMD EPYC).", "r²SCAN+rVV10 single point (60 atoms, 60 k-points): 58 s on 16 vCPUs (AMD EPYC).", "Together these used 24 vCPU-minutes."]}}